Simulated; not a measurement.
{"formula": "Ca2La2Rh", "space_group": "P4/mmm", "property": "Bader charges", "method": {"name": "r²SCAN, with Bader's analysis of the density", "program": "our DFT code", "known_error": "In our tests on over 100 crystals, our DFT code's and VASP's mean charges of an element differed by 0.01 e in the median, and by about 0.3 e at most, in perchlorates, where our DFT code's match a calculation with all the electrons."}, "notes": ["Sites are numbered by element in the order of the structure's list, and are given only where an element's atoms differ by 0.05 e or more.", "A Bader charge is not an oxidation state: in a salt it's usually smaller, and in an alloy it also counts how the atoms share the space.", "Our own script averages the atoms' charges, and gives any maximum of the density on a bond between two like atoms of a non-metal or metalloid to those atoms.", "Electrons between the atoms, as in an electride, count as an atom's unless the density has a maximum there."], "values": {"mean_charges_e": {"Ca": 0.71, "La": 0.53, "Rh": -2.47}, "charges_of_unlike_sites_e": {"Ca1": 1.21, "Ca2": 0.2}, "mean_basin_volumes_Å3": {"Ca": 29.7, "La": 40.3, "Rh": 43.8}}, "structure": {"cell": {"a": 5.569, "c": 5.934}, "sites": [["Ca", "1a", 0, 0, 0], ["Ca", "1c", 0.5, 0.5, 0], ["La", "2e", 0, 0.5, 0.5], ["Rh", "1b", 0, 0, 0.5]], "relaxed_in": "r²SCAN", "starting_structure": "a calculated one from the Alexandria database"}, "ground_state": {"method": "r²SCAN", "program": "our DFT code", "energy_above_hull_meV_per_atom": 40, "magnetic_order": "none"}, "run_times": {"this_property": ["Our DFT code, r²SCAN single point with Bader charges (5 atoms, 490 k-points): 15 s on 4 vCPUs (AMD EPYC)."]}}